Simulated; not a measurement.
{"formula": "C8H16F4O2Te", "space_group": "P-1", "property": "Bader charges", "method": {"name": "r²SCAN+rVV10, with Bader's analysis of the density", "program": "our DFT code", "known_error": "In our tests on over 100 crystals, our DFT code's and VASP's mean charges of an element differed by 0.01 e in the median, and by about 0.3 e at most, in perchlorates, where our DFT code's match a calculation with all the electrons."}, "notes": ["Sites are numbered by element in the order of the structure's list, and are given only where an element's atoms differ by 0.05 e or more.", "A Bader charge is not an oxidation state: in a salt it's usually smaller, and in an alloy it also counts how the atoms share the space.", "Our own script averages the atoms' charges, and gives any maximum of the density on a bond between two like atoms of a non-metal or metalloid to those atoms.", "The values leave out spin–orbit coupling.", "The remaining notes are on the crystal's structure and ground state.", "In a crystal of molecules, the gap in r²SCAN+rVV10 was typically 35 to 45% narrower than by G₀W₀ in our tests.", "With spin–orbit coupling a gap in r²SCAN+rVV10 is usually too narrow, so it needn't be nearer the real one than the gap without."], "structure": {"cell": {"a": 6.655, "b": 8.971, "c": 10.247, "alpha": 109.12, "beta": 99.54, "gamma": 103.15}, "sites": [["C", "2i", 0.0547, 0.2003, 0.4204], ["C", "2i", 0.0599, 0.3863, 0.6535], ["C", "2i", 0.0926, 0.7533, 0.4808], ["C", "2i", 0.2167, 0.8875, 0.1677], ["C", "2i", 0.237, 0.8124, 0.0161], ["C", "2i", 0.2798, 0.3063, 0.5136], ["C", "2i", 0.4155, 0.8774, 0.2595], ["C", "2i", 0.4176, 0.0892, 0.8199], ["H", "2i", 0.0191, 0.3918, 0.7532], ["H", "2i", 0.0191, 0.227, 0.3241], ["H", "2i", 0.0392, 0.0687, 0.3868], ["H", "2i", 0.0772, 0.507, 0.6444], ["H", "2i", 0.0673, 0.8197, 0.1796], ["H", "2i", 0.1651, 0.8583, 0.4547], ["H", "2i", 0.1547, 0.6793, 0.9662], ["H", "2i", 0.1835, 0.8742, 0.9478], ["H", "2i", 0.221, 1.0161, 0.193], ["H", "2i", 0.2207, 0.7149, 0.5283], ["H", "2i", 0.2916, 0.1465, 0.8068], ["H", "2i", 0.332, 0.4189, 0.4924], ["H", "2i", 0.4014, 0.2431, 0.5042], ["H", "2i", 0.3487, 0.9568, 0.7926], ["H", "2i", 0.3903, 0.7545, 0.2635], ["H", "2i", 0.4632, 0.9692, 0.3688], ["O", "2i", 0.2614, 0.3516, 0.6588], ["O", "2i", 0.4654, 0.8373, 0.0298], ["Te", "2i", 0.4459, 0.3809, 0.14], ["F", "2i", 0.2009, 0.1948, 0.0683], ["F", "2i", 0.2734, 0.4437, 0.9987], ["F", "2i", 0.2935, 0.4824, 0.2664], ["F", "2i", 0.476, 0.7161, 0.7199]], "relaxed_in": "r²SCAN+rVV10", "starting_structure": "a measured one from the Crystallography Open Database"}, "values": {"mean_charges_e": {"C": 0.22, "H": 0.04, "O": -1.1, "Te": 2.73, "F": -0.72}, "charges_of_unlike_sites_e": {"C1": 0.01, "C2": 0.44, "C3": 0.0, "C4": 0.01, "C5": 0.41, "C6": 0.45, "C7": 0.01, "C8": 0.42, "H1": 0.06, "H2": 0.03, "H3": 0.01, "H4": 0.02, "H5": 0.03, "H6": 0.0, "H7": 0.05, "H8": 0.06, "H9": 0.05, "H10": 0.05, "H11": 0.05, "H12": 0.05, "H13": 0.04, "H14": 0.05, "H15": 0.03, "H16": 0.01}, "mean_basin_volumes_Å3": {"C": 8.2, "H": 6.5, "O": 12.1, "Te": 14.5, "F": 15.6}}, "ground_state": {"method": "r²SCAN+rVV10", "program": "our DFT code", "energy_above_hull_meV_per_atom": 155, "magnetic_order": "none"}, "notes_on_the_results": {"notes": ["The remaining notes are on the crystal's structure and ground state.", "Its volume ends 9% smaller than in the measured structure from which it began. The calculation leaves out thermal and zero-point expansion."]}, "run_times": {"this_property": ["Our DFT code, r²SCAN+rVV10 single point with Bader charges (62 atoms, 80 k-points): 43 s on 16 vCPUs (AMD EPYC)."]}}